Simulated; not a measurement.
{"material": "amorphous Ta₆₉Ti₃₁ oxide", "family": "optical oxide films and glasses", "design": {"base": "Ta", "second": "Ti", "second_percent": 31, "third": null, "third_percent": 0, "fourth": null, "fourth_percent": 0}, "nominal_atomic_percent": {"O": 70.1, "Ta": 20.63, "Ti": 9.27}, "method": "One cell of this glass, which learned potentials quenched from the melt and DFT then relaxed. One cell's values scatter about the glass's. Springs kept the hot anions from pairing. So fast a quench leaves more disorder than a real glass has, and the composition may really crystallise or unmix. VASP then calculated the cells in r²SCAN+rVV10 at one k-point, without spin. A cell counts as relaxed if no force is over 0.15 eV/Å. A learned potential proposes how the ions follow a strain or a field, and directions in which it slides are pinned. That can leave one cell's modulus a fifth too high. The moduli are Voigt's averages, an upper bound. Neighbours are counted within 1.32 times the cation's usual distance to its three nearest anions, and their means are over the cations. The mean bond length averages each kind of bond's median. The formation energy is from the elements' crystals and molecules, whose runs had their own cutoff and k-meshes, with no correction. The electrons' responses are plain r²SCAN's. The spectrum is of independent electrons on a finer mesh, with the empty bands raised by HSE06's shift. Tauc's line is fitted where α is 30,000 to 200,000 per cm, and no gap is given where it ends well below the cells' lowest transitions. The index is at 633 nm, from ε∞ in a finite field, with that spectrum's dispersion.", "check_against_measurements": {"summary": "Against measurements on dense films and bulk glasses of oxides and oxynitrides, this method's mean error, and its root-mean-square error in a change, were: density 1% low and 5% (45 cases); Young's modulus 18% low and 21% (29 cases); index 1% high and 3% (34 cases); dielectric constant κ 3% low and 37% (76 cases); Tauc gap 13% low and 23% (31 cases, and 1 with no value). Over amorphous materials of all sorts, they were 1% high and 2% for 50 bond lengths, and 1% high and 13% for 53 coordination numbers. No formation energy or thermal conductivity was compared.", "properties": {"density": {"bar": "met", "least_change_taken_as_resolved": "12%"}, "Young's modulus": {"bar": "missed, with an error in a change of 21% (23% among films), against a bar of 11% and 64% for predicting no change", "least_change_taken_as_resolved": "26%"}, "refractive index": {"bar": "missed, with an error in a change of 4.1% among films, against a bar of 3.5% and 19% for predicting no change", "least_change_taken_as_resolved": "7%"}, "dielectric constant κ": {"bar": "missed, with an error in a change of 37% (45% among films), against a bar of 15% and 90% for predicting no change", "least_change_taken_as_resolved": "57%"}, "Tauc gap": {"bar": "missed, with an error in a change of 23%, against a bar of 9% and 39% for predicting no change", "least_change_taken_as_resolved": "26%"}, "mean bond length": {"bar": "missed, with an error in a change of 2.7% among films, against a bar of 2% and 22% for predicting no change", "least_change_taken_as_resolved": "4%"}, "mean coordination number": {"bar": "missed, with an error in a change of 13% (15% among films), against a bar of 10% and 69% for predicting no change", "least_change_taken_as_resolved": "17%"}}}, "atoms_in_the_cell": {"O": 68, "Ta": 20, "Ti": 9}, "density_g_per_cm3": 6.714, "mean_coordination": 5.621, "mean_bond_length_angstrom": 1.953, "formation_energy_ev_per_atom": -3.096, "static_dielectric_constant": 23.512, "refractive_index": 2.194, "tauc_gap_ev": 4.363, "electronic_dielectric_constant": 4.595, "hse06_gap_between_levels_at_gamma_ev": 4.323, "failures": ["It gave no elastic constants. They came out unstable, which this method's noise can cause."], "structure_from_the_learned_potential": {"cubic_cell_side_angstrom": 10.865, "positions_angstrom": {"O": [[10.242, 3.062, 10.857], [3.695, 4.201, 7.987], [7.461, 2.435, 0.404], [0.011, 1.494, 7.708], [10.027, 7.722, 6.969], [3.599, 8.235, 4.059], [3.993, 10.256, 7.818], [3.421, 8.977, 10.26], [8.719, 1.251, 9.317], [6.024, 5.783, 10.245], [0.007, 5.802, 5.211], [8.39, 9.062, 5.209], [0.409, 8.495, 0.535], [9.485, 4.269, 8.325], [9.228, 9.102, 9.194], [8.228, 6.475, 3.971], [1.534, 4.628, 2.991], [1.347, 7.429, 8.654], [1.138, 4.758, 8.995], [6.796, 7.574, 6.247], [2.467, 1.64, 6.849], [6.973, 8.862, 2.914], [2.196, 6.103, 6.682], [0.558, 5.384, 0.606], [6.84, 10.112, 7.039], [9.956, 3.296, 5.867], [8.144, 7.258, 1.138], [3.893, 7.34, 8.439], [4.135, 10.779, 4.744], [7.849, 7.004, 8.324], [7.703, 10.803, 0.659], [5.957, 0.566, 9.356], [6.001, 2.712, 3.864], [7.041, 3.656, 8.554], [8.336, 4.959, 0.057], [7.853, 1.733, 6.683], [10.474, 0.194, 10.672], [5.595, 6.514, 4.054], [0.885, 8.177, 4.486], [4.408, 4.228, 5.218], [3.661, 1.839, 2.987], [9.338, 10.268, 7.109], [3.913, 0.743, 0.375], [9.733, 0.708, 4.851], [9.648, 4.273, 2.927], [9.282, 1.182, 2.299], [0.505, 2.271, 3.943], [3.18, 5.995, 10.489], [1.621, 9.925, 2.967], [9.801, 6.658, 9.86], [9.83, 9.702, 2.751], [1.028, 1.166, 1.709], [1.22, 0.212, 5.042], [10.277, 6.802, 2.551], [7.137, 0.346, 4.173], [2.546, 3.415, 0.62], [5.212, 2.93, 10.73], [0.995, 9.858, 8.845], [5.022, 1.894, 6.681], [1.692, 3.591, 5.676], [5.865, 0.469, 2.109], [3.985, 5.227, 2.324], [6.912, 4.79, 2.539], [2.205, 8.82, 6.479], [4.825, 7.683, 1.351], [7.296, 4.478, 5.725], [6.284, 8.281, 10.096], [2.204, 7.115, 2.135]], "Ta": [[6.017, 4.567, 4.326], [2.745, 9.026, 8.512], [0.805, 1.904, 6.024], [7.868, 10.407, 2.509], [7.611, 6.895, 10.19], [5.88, 1.188, 0.219], [8.218, 8.505, 7.183], [2.703, 5.718, 8.488], [8.538, 5.71, 2.245], [2.634, 9.629, 4.751], [2.762, 1.758, 1.401], [8.353, 3.496, 6.978], [0.581, 8.15, 2.399], [0.765, 7.245, 6.136], [10.096, 0.113, 8.745], [0.117, 0.43, 3.287], [2.32, 5.224, 1.271], [0.21, 4.206, 4.181], [10.354, 4.757, 9.949], [9.251, 1.521, 0.351]], "Ti": [[5.51, 0.37, 7.592], [10.799, 8.214, 9.687], [6.687, 3.975, 10.247], [4.192, 6.962, 2.823], [3.593, 3.115, 6.512], [7.133, 7.771, 4.489], [5.281, 1.084, 3.75], [4.634, 7.56, 10.402], [8.282, 0.185, 5.704]]}}, "structure_relaxed_by_dft": {"cubic_cell_side_angstrom": 10.831, "positions_angstrom": {"O": [[10.176, 2.983, 0.048], [3.741, 4.141, 7.918], [7.376, 2.499, 0.376], [0.109, 1.406, 7.729], [10.009, 7.739, 6.917], [3.619, 8.089, 4.152], [3.956, 10.215, 7.723], [3.48, 8.975, 10.217], [8.698, 1.288, 9.246], [6.055, 5.855, 10.233], [10.776, 5.706, 5.251], [8.361, 9.106, 5.185], [0.496, 8.404, 0.515], [9.503, 4.177, 8.329], [9.165, 8.993, 9.176], [8.247, 6.478, 3.891], [1.526, 4.638, 3.036], [1.389, 7.348, 8.683], [1.189, 4.653, 8.989], [6.819, 7.524, 6.159], [2.566, 1.664, 6.794], [6.928, 8.939, 2.88], [2.197, 6.025, 6.695], [0.606, 5.302, 0.618], [6.74, 10.053, 7.057], [9.989, 3.201, 5.897], [8.215, 7.307, 1.101], [3.913, 7.297, 8.416], [4.126, 10.621, 4.79], [7.865, 6.902, 8.243], [7.389, 0.046, 0.522], [5.738, 0.837, 9.151], [5.989, 2.872, 3.734], [7.005, 3.712, 8.496], [8.35, 4.975, 0.055], [7.771, 1.734, 6.686], [10.291, 0.074, 10.685], [5.666, 6.589, 3.972], [0.968, 8.034, 4.447], [4.477, 4.375, 5.195], [3.504, 1.852, 3.266], [9.24, 10.256, 7.125], [3.83, 0.79, 0.466], [9.622, 0.693, 4.783], [9.593, 4.19, 2.907], [9.069, 0.947, 2.284], [0.548, 2.219, 3.977], [3.222, 5.913, 10.472], [1.782, 9.914, 2.989], [9.824, 6.575, 9.798], [10.082, 9.518, 2.814], [0.894, 1.108, 1.722], [1.147, 0.107, 5.113], [10.33, 6.697, 2.534], [6.907, 0.431, 4.302], [2.563, 3.33, 0.834], [5.134, 3.066, 10.659], [0.971, 9.775, 8.842], [5.022, 1.814, 6.096], [1.747, 3.598, 5.644], [5.72, 0.73, 2.18], [4.057, 5.216, 2.357], [6.921, 4.876, 2.436], [2.156, 8.726, 6.506], [4.875, 7.71, 1.319], [7.38, 4.484, 5.674], [6.333, 8.317, 9.989], [2.289, 7.08, 2.111]], "Ta": [[6.101, 4.674, 4.263], [2.752, 8.959, 8.489], [0.861, 1.856, 6.04], [7.388, 10.658, 2.458], [7.682, 6.943, 10.124], [5.718, 1.288, 0.132], [8.188, 8.449, 7.148], [2.741, 5.64, 8.506], [8.585, 5.696, 2.139], [2.643, 9.514, 4.767], [2.677, 1.681, 1.622], [8.335, 3.48, 6.978], [0.601, 8.115, 2.405], [0.776, 7.154, 6.118], [10.053, 0.062, 8.742], [0.117, 0.311, 3.329], [2.376, 5.208, 1.335], [0.164, 4.145, 4.165], [10.367, 4.675, 9.956], [9.109, 1.472, 0.333]], "Ti": [[5.421, 0.395, 7.399], [10.801, 8.147, 9.669], [6.653, 4.034, 10.202], [4.221, 6.983, 2.791], [3.516, 3.259, 6.33], [7.186, 7.799, 4.397], [5.146, 1.321, 4.156], [4.709, 7.549, 10.345], [8.219, 0.192, 5.695]]}}, "run_times": ["melt and quench on the learned potential PET-MAD-S 1.6, 3 runs (97 atoms): 3,401 to 7,222 s each on 4 vCPUs (AMD EPYC, Intel Xeon).", "r²SCAN+rVV10 relaxation in VASP, 6 runs (97 atoms): 740 to 2,832 s each on 16 vCPUs (AMD EPYC, Intel Xeon).", "r²SCAN response to a field in VASP, 4 runs (97 atoms): 2,184 to 2,732 s each on 16 vCPUs (AMD EPYC).", "r²SCAN response to a field in VASP (again, by damped steps, as the Born charges had missed their sum rule) (97 atoms): 1,974 s on 16 vCPUs (Intel Xeon).", "r²SCAN+rVV10 force constants in VASP, 4 runs (97 atoms): 536 to 880 s each on 16 vCPUs (AMD EPYC, Intel Xeon).", "r²SCAN+rVV10 elastic constants in VASP, 5 runs (97 atoms): 942 to 1,656 s each on 16 vCPUs (AMD EPYC, Intel Xeon).", "HSE06 levels in VASP, 4 runs (97 atoms): 208 to 410 s each on 16 vCPUs (AMD EPYC, Intel Xeon).", "r²SCAN optical spectrum in VASP, 4 runs (97 atoms): 581 to 1,254 s each on 16 vCPUs (AMD EPYC).", "melt and quench on the learned potential PET-MAD-S 1.6 (with VASP's single points, to correct its pressure), 3 runs (97 atoms): 4,933 to 11,168 s each on 4 vCPUs (AMD EPYC).", "r²SCAN+rVV10 elastic constants in VASP, with no result: 1,312 s on 16 vCPUs (AMD EPYC)."]}